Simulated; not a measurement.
{"formula": "SrCu2GaAl2", "space_group": "Cmcm", "property": "electric field gradients and quadrupole couplings", "method": {"name": "r²SCAN", "program": "dft", "known_error": "In our tests on 74 crystals, 83 quadrupole couplings of various elements lay typically 10% from the measured ones, and within 25% four times in five, though small ones can be far off."}, "notes": ["The gradients are for atoms at rest. Vzz is the tensor's principal value of largest size. A coupling is the size of eQVzz/h, for the isotope's tabulated quadrupole moment Q (Stone, IAEA, INDC(NDS)-0833, 2021)."], "caution": "Some of these results are doubtful; see the notes after them.", "structure": {"cell": {"a": 10.449, "b": 8.116, "c": 5.138}, "sites": [["Sr", "4c", 0, 0.1655, 0.25], ["Cu", "8e", 0.2951, 0, 0], ["Ga", "4c", 0, 0.5746, 0.25], ["Al", "8g", 0.1974, 0.7718, 0.25]], "relaxed_in": "r²SCAN", "starting_structure": "a calculated one from the Open Quantum Materials Database"}, "values": {"sites": {"Sr": {"Vzz_1e21_V_per_m2": -3.29, "asymmetry": 0.75, "isotope": "87Sr", "quadrupole_coupling_size_MHz": 24.2, "highest_NQR_line_MHz": 3.85}, "Cu": {"Vzz_1e21_V_per_m2": -1.83, "asymmetry": 0.54, "Vzz_axis": "at 47° to its shortest bond (to Al)", "isotope": "63Cu", "quadrupole_coupling_size_MHz": 9.74, "highest_NQR_line_MHz": 5.1}, "Ga": {"Vzz_1e21_V_per_m2": -4.2, "asymmetry": 0.26, "isotope": "69Ga", "quadrupole_coupling_size_MHz": 17.4, "highest_NQR_line_MHz": 8.78}, "Al": {"Vzz_1e21_V_per_m2": 2.37, "asymmetry": 0.68, "isotope": "27Al", "quadrupole_coupling_size_MHz": 8.4, "highest_NQR_line_MHz": 2.34}}}, "ground_state": {"method": "r²SCAN", "program": "dft", "energy_above_hull_meV_per_atom": 65, "magnetic_order": "none"}, "notes_on_the_results": {"notes": ["By Löwdin's projections, Cu's d orbitals hold 9.71 electrons, and dxy + dx²−y² − (dxz + dyz)/2 − dz² is −0.01, with z along the axis of Vzz. These counts move charge from anions to cations, so they compare only between sites with like neighbours, and to about 0.03 electron. A positive imbalance makes Vzz more positive, but uneven p orbitals, which aren't counted, often outweigh it.", "At Sr, Ga and Al, a coarser mesh of k-points may change the gradient by up to a quarter, or by 0.04 × 10²¹ V/m² where it is small."]}, "run_times": {"this_property": ["r²SCAN single point with electric field gradients, 2 runs (12 atoms): 10 s (448 k-points) and 15 s (864 k-points) on 16 vCPUs (AMD EPYC).", "r²SCAN single point (12 atoms, 448 k-points): 16 s on 16 vCPUs (AMD EPYC).", "Together these used 11 vCPU-minutes."]}}